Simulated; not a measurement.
{"formula": "Y4FeAu", "space_group": "C2/c", "property": "Mössbauer parameters", "of": {"nucleus": "197Au"}, "method": {"name": "r²SCAN", "program": "dft", "known_error": "Those of linear gold(I) were 11 to 38% too small, and those of square-planar gold(III) up to 1.9 mm/s off, most of all where the measured one is near zero. These runs use the DFT code's usual PAW data, as the ground state did."}, "notes": ["The hyperfine field rests on the calculated magnetic order, leaves out its orbital and dipolar parts, which can be as large, and isn't given as a value. It has hardly been tested at this nucleus, and may be several times off.", "Spin–orbit coupling is left out, which can move the gradients at and beside Au. In our tests it moved some heavy elements' by next to nothing, and Bi's in Bi₂Se₃ by over half.", "The gradients are those of the magnetic state, whose order, uneven filling of the orbitals or slight distortion can give a site a gradient or an asymmetry that the structure's symmetry forbids.", "Where the asymmetry is near 1, the signs and Vzz's axis say little.", "The line was fitted to shifts from −1.47 to +2.45 mm/s, so one outside that range may be further off.", "The remaining notes are on the crystal's structure and ground state.", "r²SCAN puts the magnetic metals Cr, Fe and Co too low in energy beside many of their compounds, so one that has been made can seem unstable, most of all where that element is among its competing phases.", "r²SCAN can give a metal moments that are too large, or that the real one lacks, and can choose the wrong order."], "structure": {"cell": {"a": 9.019, "b": 13.225, "c": 6.321, "beta": 122.23}, "sites": [["Y", "8f", 0.1219, 0.1752, 0.0975], ["Y", "8f", 0.2067, 0.4353, 0.2843], ["Fe", "4e", 0, 0.9994, 0.25], ["Au", "4e", 0, 0.6332, 0.25]], "relaxed_in": "r²SCAN", "starting_structure": "a calculated one from the Alexandria database"}, "values": {"sites": {"Au": {"isomer_shift_mm_per_s": null, "quadrupole_splitting_mm_per_s": 0.75, "Vzz_1e21_V_per_m2": 6.24, "asymmetry": 0.92, "Vzz_axis": "at 19° to its shortest bond (to Y)", "contact_hyperfine_field_T": null}}}, "ground_state": {"method": "r²SCAN", "program": "dft", "energy_above_hull_meV_per_atom": 125, "magnetic_order": "antiferromagnetic"}, "notes_on_the_results": {"notes": ["The parameters are for atoms at rest. Velocities are for the γ ray of 77.3 keV. The splitting has the sign of eQVzz, for the ground level's tabulated quadrupole moment Q of +547 mb (Stone, IAEA, INDC(NDS)-0833, 2021).", "At Au the isomer shift comes out as +6.79 mm/s.", "At Au the calculation gives a contact hyperfine field of size 2.8 T.", "The isomer shift is against a source in Pt, from the density at the nucleus by a straight line that is fitted to the measured shifts of 12 sites. It misses those by nearly a fifth of their range, so the shift isn't given as a value."]}, "run_times": {"this_property": ["r²SCAN single point with electric field gradients (24 atoms, 320 k-points, spin-polarised): 3.9 min on 16 vCPUs (Intel Xeon).", "r²SCAN single point with electric field gradients on a coarser k-mesh as a check (24 atoms, 144 k-points, spin-polarised): 2.4 min on 16 vCPUs (Intel Xeon).", "Together these used 1.7 vCPU-hours."]}}